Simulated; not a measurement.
{"material": "Pnma GeSe(100) on F-43m GaN(110)", "family": "junctions of semiconductors and insulators", "design": {"substrate": "GaN F-43m", "film": "GeSe", "fit": 1}, "method": "One abrupt interface between two stoichiometric slabs in vacuum, at 0 K, with the film strained to the substrate. Indices are on the axes of each space group's standard setting. Each crystal was relaxed beforehand in r²SCAN+rVV10 in VASP. The learned potential PET-MAD ranked its faces and endings, and with D3 chose the arrangement, and but for magnetic metals and some other magnets set the film's thinning and inner displacements and each slab's far face, which DFT holds as they are. r²SCAN+rVV10 in our DFT code (PAW, 480 eV, dipole correction) relaxed up to 6 Å on each side of the interface, and the same atoms of each slab alone, for up to three pairs of endings. The values are those of the pair with the highest work of separation less the cost of its two cuts, which is the potential's less what the bare slabs gain in DFT. Band edges are those of the unstrained bulk crystals in HSE06, plus any spin–orbit shift from r²SCAN in VASP, lined up by the atoms' potentials in each slab's middle, and followed to the interface along any field there.", "check_against_measurements": {"summary": "The valence offsets were compared with published measurements on 103 pairs, whatever face was measured, and the conduction offsets on 40, many of them derived from measured gaps. They were 0.91 and 0.93 eV off (root mean square). Half of the valence offsets were within 0.38 eV, but 19 missed by over 1 eV, and the worst by 3.9 eV. Sorted afterwards, those with a face that is said to be made neutral by a partly filled plane, or with a warning of a field, did no better than predicting no change, and those with a gap of over 6 eV were about 1.2 eV off. The work and the dipole are unchecked. About a fifth of the library was added after this comparison: most of its magnets, ordered alloys and semimetals, every crystal of over 24 atoms, and those with Pr, Nd or a noble gas.", "properties": {"valence offset": {"bar": "missed, with a mean error in a change of 0.92 eV, against a bar of 0.35 and 1.76 for predicting no change", "least_change_taken_as_resolved": "0.95 eV"}, "conduction offset": {"bar": "missed, with a mean error in a change of 0.70 eV, against a bar of 0.35 and 1.42 for predicting no change", "least_change_taken_as_resolved": "0.95 eV"}}}, "known_limit": "Our DFT code often warns that a k-mesh, which is shifted off Γ, lacks the crystal's symmetry. For 107 bulk crystals with that warning, the HSE06 gaps were within 0.1 eV of VASP's. Its effect on the slabs is untested.", "warnings": ["Nothing tests how far the two crystals would react in time, or whether this interface could be grown. Other faces, endings or oxygen contents can give very different values."], "caution": "Some of these results are doubtful; see the notes after them.", "substrate": {"formula": "GaN", "space_group": "F-43m", "lattice_lengths_A": [4.497, 4.497, 4.497], "face": "(110)", "cells_in_the_ending": 1, "outer_planes_before_relaxing": "GaN, GaN at 1.6 Å", "on_the_relaxed_bare_face": "each element's outermost atom lies at a depth of 0.0 Å for N and 0.2 Å for Ga", "hse06_gap_eV": 3.0, "r2scan_rvv10_gap_without_spin_orbit_coupling_eV": 2.14, "spin_orbit_coupling_included": true, "bare_ionisation_energy_eV": 6.66, "bare_electron_affinity_eV": 3.66}, "film": {"formula": "GeSe", "space_group": "Pnma", "lattice_lengths_A": [10.904, 3.785, 4.571], "face": "(100)", "cells_in_the_ending": 1, "outer_planes_before_relaxing": "GeSe, GeSe at 2.6 Å", "on_the_relaxed_bare_face": "each element's outermost atom lies at a depth of 0.0 Å for Ge and 0.2 Å for Se", "note": "The lattice lengths are the unstrained crystal's, and the bare levels the strained film's.", "hse06_gap_eV": 1.33, "r2scan_rvv10_gap_without_spin_orbit_coupling_eV": 1.04, "spin_orbit_coupling_included": true, "bare_ionisation_energy_eV": 4.98, "bare_electron_affinity_eV": 3.65}, "fit": "4 cells of GeSe(100) on 5 of GaN(110), with [001] along [001], in 71.5 Å² and 200 atoms; the film is strained by +5.0% and −1.6% in the plane and −0.2% along its normal", "values": {"valence_offset_eV": 1.32, "conduction_offset_eV": -0.35, "work_of_separation_J_per_m2": 1.1, "shortest_distance_across_A": 1.97, "interface_dipole_eV": -0.35, "alignment": "straddling (type I), with the lower conduction edge in GeSe and the higher valence edge in GeSe"}, "standard_errors": {}, "definitions": {"valence_offset_eV": "The film's valence edge less the substrate's.", "conduction_offset_eV": "The film's conduction edge less the substrate's.", "work_of_separation_J_per_m2": "The energy to part the interface into two relaxed slabs, with the film still strained.", "shortest_distance_across_A": "The shortest distance between an atom of the substrate and one of the film.", "interface_dipole_eV": "How far joining raises the film's levels against the substrate's, from where a common vacuum level puts them."}, "search": ["the learned potential PET-MAD, with D3's dispersion, relaxed 32 placings, and has a work of separation of 1.10 J/m² for this one", "GaN ends, before relaxing and in one cell of its face, in GaN, GaN at 1.6 Å", "GeSe ends, before relaxing and in one cell of its face, in GeSe, GeSe at 2.6 Å"], "other_endings": [], "bonding": "shortest distance across 1.97 Å (Ge–N, the film's atom first); contacts within 1.17 times their covalent radii and 0.7 Å of both atoms' shortest: Ge–N 5.6 per nm² at 1.97–2.06 Å, Se–Ga 5.6 per nm² at 2.44–2.51 Å, Ge–Ga 1.4 per nm² at 2.56 Å", "structure": {"cell_A": [[0.0, 4.497, 0.0], [-15.898, 0.0, 0.0], [0.0, 0.0, 57.6]], "symbols": "Ga N Ga N Ga N Ga N Ga N Ga N Ga N Ga N Ga N Ga N Ga N Ga N Ga N Ga N Ga N Ga N Ga N Ga N Ga N Ga N Ga N Ga N Ga N Ga N Ga N Ga N Ga N Ga N Ga N Ga N Ga N Ga N Ga N Ga N Ga N Ga N Ga N Ga N Ga N Ga N Ga N Ga N Ga N Ga N Ga N Ga N Ga N Ga N Ga N Ga N Ga N Ga N Ga N Ga N Ga N Ga N Ga N Ga N Ga N Ga N Ge Se Se Ge Ge Se Se Ge Ge Se Se Ge Ge Se Se Ge Ge Se Se Ge Ge Se Se Ge Ge Se Se Ge Ge Se Se Ge Ge Se Se Ge Ge Se Se Ge Ge Se Se Ge Ge Se Se Ge Ge Se Se Ge Ge Se Se Ge Ge Se Se Ge Ge Se Se Ge Ge Se Se Ge Ge Se Se Ge Ge Se Se Ge Ge Se Se Ge", "substrate_atoms": 120, "positions_from_the_learned_potential_A": [[-11.13, 2.47, 6.81], [-9.54, 3.36, 6.58], [-12.72, 0.02, 8.14], [-11.13, 1.12, 8.18], [-11.13, 2.26, 9.79], [-12.72, 3.38, 9.76], [-12.72, 0.0, 11.36], [-11.13, 1.12, 11.36], [-11.13, 2.25, 12.95], [-12.72, 3.37, 12.95], [-9.54, 0.0, 14.54], [-11.13, 1.12, 14.54], [-11.13, 2.25, 16.13], [-9.54, 3.37, 16.13], [-12.72, 0.0, 17.72], [-11.13, 1.12, 17.72], [-11.13, 2.25, 19.28], [-12.72, 3.36, 19.28], [-12.73, 0.01, 20.83], [-11.12, 1.11, 20.87], [-11.16, 2.25, 22.41], [-12.72, 3.34, 22.37], [-12.77, 4.4, 23.98], [-11.25, 1.16, 24.05], [-7.95, 2.47, 6.81], [-6.36, 3.36, 6.58], [-9.54, 0.02, 8.14], [-7.95, 1.12, 8.18], [-7.95, 2.26, 9.79], [-9.54, 3.38, 9.76], [-9.54, 0.0, 11.36], [-7.95, 1.12, 11.36], [-7.95, 2.25, 12.95], [-9.54, 3.37, 12.95], [-6.36, 0.0, 14.54], [-7.95, 1.12, 14.54], [-7.95, 2.25, 16.13], [-6.36, 3.37, 16.13], [-9.54, 0.0, 17.72], [-7.95, 1.12, 17.72], [-7.95, 2.25, 19.3], [-9.53, 3.37, 19.31], [-9.54, 0.01, 20.87], [-7.95, 1.14, 20.91], [-7.97, 2.28, 22.5], [-9.58, 3.39, 22.5], [-9.63, 0.1, 24.01], [-8.0, 1.14, 24.07], [-4.77, 2.47, 6.81], [-3.18, 3.36, 6.58], [-6.36, 0.02, 8.14], [-4.77, 1.12, 8.18], [-4.77, 2.26, 9.79], [-6.36, 3.38, 9.76], [-6.36, 0.0, 11.36], [-4.77, 1.12, 11.36], [-4.77, 2.25, 12.95], [-6.36, 3.37, 12.95], [-3.18, 0.0, 14.54], [-4.77, 1.12, 14.54], [-4.77, 2.25, 16.13], [-3.18, 3.37, 16.13], [-6.36, 0.0, 17.72], [-4.77, 1.12, 17.72], [-4.77, 2.25, 19.3], [-6.36, 3.37, 19.32], [-6.36, 0.01, 20.88], [-4.77, 1.13, 20.91], [-4.76, 2.26, 22.49], [-6.37, 3.37, 22.49], [-6.38, 0.04, 24.01], [-4.76, 1.12, 24.07], [-1.59, 2.47, 6.81], [-15.9, 3.36, 6.58], [-3.18, 0.02, 8.14], [-1.59, 1.12, 8.18], [-1.59, 2.26, 9.79], [-3.18, 3.38, 9.76], [-3.18, 0.0, 11.36], [-1.59, 1.12, 11.36], [-1.59, 2.25, 12.95], [-3.18, 3.37, 12.95], [-0.0, 0.0, 14.54], [-1.59, 1.12, 14.54], [-1.59, 2.25, 16.13], [-0.0, 3.37, 16.13], [-3.18, 0.0, 17.72], [-1.59, 1.12, 17.72], [-1.59, 2.24, 19.3], [-3.18, 3.37, 19.31], [-3.17, 0.01, 20.88], [-1.59, 1.12, 20.9], [-1.55, 2.25, 22.49], [-3.16, 3.36, 22.49], [-3.13, 0.03, 24.01], [-1.52, 1.11, 24.06], [-14.31, 2.47, 6.81], [-12.72, 3.36, 6.58], [-15.9, 0.02, 8.14], [-14.31, 1.12, 8.18], [-14.31, 2.26, 9.79], [-15.9, 3.38, 9.76], [0.0, 0.0, 11.36], [-14.31, 1.12, 11.36], [-14.31, 2.25, 12.95], [0.0, 3.37, 12.95], [-12.72, 0.0, 14.54], [-14.31, 1.12, 14.54], [-14.31, 2.25, 16.13], [-12.72, 3.37, 16.13], [0.0, 0.0, 17.72], [-14.31, 1.12, 17.72], [-14.31, 2.25, 19.28], [-0.01, 3.37, 19.3], [-15.89, 4.49, 20.88], [-14.31, 1.12, 20.84], [-14.28, 2.2, 22.46], [-15.87, 3.35, 22.47], [-15.78, 0.05, 23.99], [-14.22, 1.08, 23.99], [-14.94, 3.92, 51.02], [-12.95, 1.12, 50.84], [-14.94, 3.37, 48.56], [-12.95, 1.69, 48.38], [-14.93, 0.63, 45.53], [-12.94, 3.46, 45.29], [-14.93, 1.21, 43.05], [-12.95, 2.88, 42.81], [-14.93, 3.93, 40.09], [-12.94, 1.1, 39.85], [-14.93, 3.35, 37.61], [-12.94, 1.68, 37.37], [-14.93, 0.63, 34.65], [-12.94, 3.46, 34.41], [-14.93, 1.21, 32.17], [-12.95, 2.88, 31.93], [-15.36, 3.89, 28.58], [-12.54, 1.27, 27.45], [-15.36, 3.28, 26.11], [-11.99, 2.39, 25.39], [-3.02, 3.92, 51.02], [-1.03, 1.12, 50.84], [-3.02, 3.37, 48.56], [-1.03, 1.69, 48.38], [-3.01, 0.63, 45.53], [-1.02, 3.46, 45.29], [-3.01, 1.21, 43.05], [-1.02, 2.88, 42.81], [-3.01, 3.93, 40.09], [-1.02, 1.1, 39.85], [-3.01, 3.35, 37.61], [-1.02, 1.68, 37.37], [-3.01, 0.63, 34.65], [-1.02, 3.46, 34.41], [-3.01, 1.21, 32.17], [-1.02, 2.88, 31.93], [-3.17, 4.47, 29.7], [-1.09, 1.31, 28.99], [-3.02, 3.5, 26.24], [-1.34, 1.62, 26.01], [-6.99, 3.92, 51.02], [-5.0, 1.12, 50.84], [-6.99, 3.37, 48.56], [-5.0, 1.69, 48.38], [-6.98, 0.63, 45.53], [-5.0, 3.46, 45.29], [-6.98, 1.21, 43.05], [-5.0, 2.88, 42.81], [-6.98, 3.93, 40.09], [-5.0, 1.1, 39.85], [-6.98, 3.35, 37.61], [-5.0, 1.68, 37.37], [-6.98, 0.63, 34.65], [-5.0, 3.46, 34.41], [-6.98, 1.21, 32.17], [-5.0, 2.88, 31.93], [-7.0, 4.47, 29.71], [-5.04, 1.47, 29.11], [-6.43, 3.49, 26.23], [-4.71, 1.64, 26.03], [-10.97, 3.92, 51.02], [-8.98, 1.12, 50.84], [-10.96, 3.37, 48.56], [-8.98, 1.69, 48.38], [-10.96, 0.63, 45.53], [-8.97, 3.46, 45.29], [-10.96, 1.21, 43.05], [-8.97, 2.88, 42.81], [-10.96, 3.93, 40.09], [-8.97, 1.1, 39.85], [-10.96, 3.35, 37.61], [-8.97, 1.68, 37.37], [-10.96, 0.63, 34.65], [-8.97, 3.46, 34.41], [-10.96, 1.21, 32.17], [-8.97, 2.88, 31.93], [-10.74, 4.37, 28.55], [-8.86, 1.48, 29.01], [-9.86, 3.41, 26.15], [-8.06, 1.59, 26.06]], "relaxed_positions_A": [[-11.13, 2.47, 6.81], [-9.54, 3.36, 6.58], [-12.72, 0.02, 8.14], [-11.13, 1.12, 8.18], [-11.13, 2.26, 9.79], [-12.72, 3.38, 9.76], [-12.72, 0.0, 11.36], [-11.13, 1.12, 11.36], [-11.13, 2.25, 12.95], [-12.72, 3.37, 12.95], [-9.54, 0.0, 14.54], [-11.13, 1.12, 14.54], [-11.13, 2.25, 16.13], [-9.54, 3.37, 16.13], [-12.72, 0.0, 17.72], [-11.13, 1.12, 17.72], [-11.13, 2.25, 19.29], [-12.72, 3.36, 19.27], [-12.73, 0.01, 20.84], [-11.12, 1.11, 20.86], [-11.16, 2.25, 22.42], [-12.72, 3.34, 22.37], [-12.77, 4.39, 24.0], [-11.25, 1.16, 24.06], [-7.95, 2.47, 6.81], [-6.36, 3.36, 6.58], [-9.54, 0.02, 8.14], [-7.95, 1.12, 8.18], [-7.95, 2.26, 9.79], [-9.54, 3.38, 9.76], [-9.54, 0.0, 11.36], [-7.95, 1.12, 11.36], [-7.95, 2.25, 12.95], [-9.54, 3.37, 12.95], [-6.36, 0.0, 14.54], [-7.95, 1.12, 14.54], [-7.95, 2.25, 16.13], [-6.36, 3.37, 16.13], [-9.54, 0.0, 17.72], [-7.95, 1.12, 17.72], [-7.95, 2.25, 19.31], [-9.53, 3.37, 19.31], [-9.54, 0.01, 20.89], [-7.95, 1.14, 20.92], [-7.98, 2.29, 22.52], [-9.58, 3.4, 22.51], [-9.63, 0.1, 24.04], [-8.0, 1.14, 24.07], [-4.77, 2.47, 6.81], [-3.18, 3.36, 6.58], [-6.36, 0.02, 8.14], [-4.77, 1.12, 8.18], [-4.77, 2.26, 9.79], [-6.36, 3.38, 9.76], [-6.36, 0.0, 11.36], [-4.77, 1.12, 11.36], [-4.77, 2.25, 12.95], [-6.36, 3.37, 12.95], [-3.18, 0.0, 14.54], [-4.77, 1.12, 14.54], [-4.77, 2.25, 16.13], [-3.18, 3.37, 16.13], [-6.36, 0.0, 17.72], [-4.77, 1.12, 17.72], [-4.77, 2.25, 19.31], [-6.36, 3.38, 19.31], [-6.36, 0.02, 20.9], [-4.77, 1.13, 20.91], [-4.76, 2.26, 22.51], [-6.37, 3.37, 22.49], [-6.38, 0.04, 24.02], [-4.75, 1.11, 24.07], [-1.59, 2.47, 6.81], [-15.9, 3.36, 6.58], [-3.18, 0.02, 8.14], [-1.59, 1.12, 8.18], [-1.59, 2.26, 9.79], [-3.18, 3.38, 9.76], [-3.18, 0.0, 11.36], [-1.59, 1.12, 11.36], [-1.59, 2.25, 12.95], [-3.18, 3.37, 12.95], [0.0, 0.0, 14.54], [-1.59, 1.12, 14.54], [-1.59, 2.25, 16.13], [0.0, 3.37, 16.13], [-3.18, 0.0, 17.72], [-1.59, 1.12, 17.72], [-1.59, 2.24, 19.31], [-3.18, 3.37, 19.31], [-3.17, 0.0, 20.9], [-1.59, 1.12, 20.9], [-1.55, 2.25, 22.5], [-3.16, 3.36, 22.49], [-3.13, 0.02, 24.03], [-1.52, 1.1, 24.06], [-14.31, 2.47, 6.81], [-12.72, 3.36, 6.58], [-15.9, 0.02, 8.14], [-14.31, 1.12, 8.18], [-14.31, 2.26, 9.79], [-15.9, 3.38, 9.76], [0.0, 0.0, 11.36], [-14.31, 1.12, 11.36], [-14.31, 2.25, 12.95], [0.0, 3.37, 12.95], [-12.72, 0.0, 14.54], [-14.31, 1.12, 14.54], [-14.31, 2.25, 16.13], [-12.72, 3.37, 16.13], [0.0, 0.0, 17.72], [-14.31, 1.12, 17.72], [-14.31, 2.25, 19.29], [-0.01, 3.37, 19.3], [-15.89, 4.49, 20.89], [-14.32, 1.12, 20.84], [-14.28, 2.2, 22.48], [-15.87, 3.34, 22.48], [-15.78, 0.04, 24.02], [-14.22, 1.06, 23.99], [-14.93, 3.98, 50.98], [-12.94, 1.17, 50.8], [-14.92, 3.43, 48.52], [-12.94, 1.75, 48.34], [-14.92, 0.68, 45.49], [-12.93, 3.51, 45.25], [-14.92, 1.26, 43.01], [-12.93, 2.93, 42.77], [-14.92, 3.98, 40.05], [-12.93, 1.16, 39.81], [-14.92, 3.4, 37.57], [-12.93, 1.73, 37.33], [-14.92, 0.68, 34.61], [-12.93, 3.51, 34.37], [-14.92, 1.26, 32.13], [-12.93, 2.93, 31.89], [-15.45, 3.76, 28.58], [-12.54, 1.22, 27.44], [-15.32, 3.27, 26.14], [-12.0, 2.39, 25.4], [-3.0, 3.98, 50.98], [-1.01, 1.17, 50.8], [-3.0, 3.43, 48.52], [-1.01, 1.75, 48.34], [-2.99, 0.68, 45.49], [-1.01, 3.51, 45.25], [-2.99, 1.26, 43.01], [-1.01, 2.93, 42.77], [-2.99, 3.98, 40.05], [-1.01, 1.16, 39.81], [-2.99, 3.4, 37.57], [-1.01, 1.73, 37.33], [-2.99, 0.68, 34.61], [-1.01, 3.51, 34.37], [-2.99, 1.26, 32.13], [-1.01, 2.93, 31.89], [-3.2, 4.44, 29.66], [-1.08, 1.25, 29.05], [-3.01, 3.47, 26.23], [-1.33, 1.59, 26.04], [-6.98, 3.98, 50.98], [-4.99, 1.17, 50.8], [-6.97, 3.43, 48.52], [-4.99, 1.75, 48.34], [-6.97, 0.68, 45.49], [-4.98, 3.51, 45.25], [-6.97, 1.26, 43.01], [-4.98, 2.93, 42.77], [-6.97, 3.98, 40.05], [-4.98, 1.16, 39.81], [-6.97, 3.4, 37.57], [-4.98, 1.73, 37.33], [-6.97, 0.68, 34.61], [-4.98, 3.51, 34.37], [-6.97, 1.26, 32.13], [-4.98, 2.93, 31.89], [-6.98, 4.45, 29.71], [-5.04, 1.46, 29.12], [-6.43, 3.48, 26.22], [-4.72, 1.63, 26.06], [-10.95, 3.98, 50.98], [-8.96, 1.17, 50.8], [-10.95, 3.43, 48.52], [-8.96, 1.75, 48.34], [-10.94, 0.68, 45.49], [-8.95, 3.51, 45.25], [-10.94, 1.26, 43.01], [-8.95, 2.93, 42.77], [-10.94, 3.98, 40.05], [-8.95, 1.16, 39.81], [-10.94, 3.4, 37.57], [-8.95, 1.73, 37.33], [-10.94, 0.68, 34.61], [-8.95, 3.51, 34.37], [-10.94, 1.26, 32.13], [-8.95, 2.93, 31.89], [-10.72, 4.37, 28.55], [-8.83, 1.46, 29.01], [-9.86, 3.4, 26.16], [-8.04, 1.58, 26.09]], "largest_force_eV_per_A": 0.055}, "notes_on_the_results": {"warnings": ["The joined cell has rearranged, moving an atom of Ge in GeSe by 1.5 Å, and another search could end elsewhere.", "The calculated cell of GeSe differs in shape from its measured one by over 5%, so the fit and the strains may not be the real crystal's."]}, "run_times": ["structure search with the learned potential PET-MAD and D3 (200 atoms): 529 s on 16 vCPUs (AMD EPYC).", "r²SCAN+rVV10 potentials and edges of a bulk crystal in our DFT code, 2 runs (2 to 8 atoms): 6 to 7 s each on 16 vCPUs (AMD EPYC).", "HSE06 band edges of a bulk crystal in our DFT code, 2 runs (2 to 8 atoms): 4 to 10 s each on 16 vCPUs (AMD EPYC).", "r²SCAN+rVV10 relaxation of a slab in our DFT code, 3 runs (80 to 200 atoms): 135 to 1,775 s each on 16 vCPUs (AMD EPYC).", "r²SCAN+rVV10 single point of a slab in our DFT code (200 atoms): 269 s on 60 vCPUs (AMD EPYC).", "r²SCAN+rVV10 single point of a slab in our DFT code, 2 runs (80 to 120 atoms): 104 to 116 s each on 16 vCPUs (AMD EPYC)."]}